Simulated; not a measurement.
{"formula": "AgMg2InSe4", "space_group": "Cm", "property": "point defect", "of": {"defect": "F on Se's site", "site": ["Se", "2a", 0.1876, 0, 0.2022]}, "method": {"name": "r²SCAN+rVV10 supercell at one k-point, searched from several starting structures in PBEsol, corrected for its size, and set against HSE06's band edges", "program": "VASP 6.6.1, with our DFT code for the band edges and the permittivity, and pydefect 0.10.1 for the correction"}, "notes": ["Charges from +1 to −1 were calculated, in a supercell of 48 atoms whose images lie 10.1 Å apart. There, at one mean-value k-point, away from Γ, VASP relaxed 13 defect structures with PBEsol, and then, with r²SCAN+rVV10, the best at each charge that the defect held. A relaxation stops, often at its first step in the second functional, once it is predicted to gain under 4 meV more in the first or 8 meV in the second, and that gain is counted. One that runs out of steps may have up to 50 meV left. The size correction (after Kumagai and Oba) uses a static permittivity of 8.3 to 9.8 by axis. Of three sites it is on the one that is lowest at a charge of +1, by 0.17 and 0.78 eV in PBEsol. Its other charges were started only there, and on another site its levels may differ. Of the four sites that Se has, only three were calculated.", "Only the nearest neighbours are listed, so longer bonds may be left out.", "The remaining notes are on the crystal's structure and ground state.", "r²SCAN+rVV10 puts Cu's and Ag's filled d levels too high, so such a compound's gap is typically 0.6 to 1.1 eV too narrow, and can close."], "caution": "Some of these results are doubtful; see the notes after them.", "structure": {"cell": {"a": 15.444, "b": 4.238, "c": 7.34, "beta": 117.11}, "sites": [["Ag", "2a", 0, 0, 0], ["Mg", "2a", 0.2277, 0, 0.5757], ["Mg", "2a", 0.7388, 0, 0.0929], ["In", "2a", 0.4761, 0, 0.52], ["Se", "2a", 0.1876, 0, 0.2022], ["Se", "2a", 0.413, 0, 0.7843], ["Se", "2a", 0.6687, 0, 0.6945], ["Se", "2a", 0.9296, 0, 0.2799]], "relaxed_in": "r²SCAN+rVV10", "starting_structure": "a calculated one, made by putting other elements into a structure from the Materials Project or the Crystallography Open Database and relaxing it with the learned potential PET-OMat"}, "values": {"stable_charges": null, "transition_levels": null, "formation_energy_with_fermi_level_at_valence_band_top_eV": null, "formation_energy_with_fermi_level_in_mid_gap_eV": null}, "ground_state": {"method": "r²SCAN+rVV10", "program": "our DFT code", "energy_above_hull_meV_per_atom": 36, "magnetic_order": "none"}, "notes_on_the_results": {"notes": ["The band edges are HSE06's, by our DFT code, 1.2 eV apart. Aligned by the mean electrostatic potential, HSE06's valence-band top lies 0.41 eV below r²SCAN+rVV10's, and its conduction-band bottom 0.18 eV above r²SCAN+rVV10's, whose gap is 0.57 eV with the supercell's settings. Unless it is said below, a deep level stays put while those edges move, so its depth changes by that edge's shift.", "The defect's levels aren't settled, since at a charge of −1 the whole cell rearranged. Started from the same rearrangement, the perfect supercell gains nothing that matters in PBEsol, so the rearrangement is the defect's own, and reaches too far for this cell.", "The study goes on without counting those runs of the defect, so none of the numbers below is settled. That leaves no calculated state at a charge of −1, though one there may be stable. It may lie far lower, so any formation energy below may be far too high, and any charge beyond those that were calculated is a guess. As the Fermi level rises through the gap, the defect's charge goes from +1 to 0. (+1/0) is shallow: no deeper state of its electron was found, and a hydrogen-like model with a calculated band mass of 0.16 free-electron masses binds it by roughly 0.027 eV.", "At a charge of +1, it has 2 Mg at 1.93 Å, where Se had 3 Mg at 2.52 Å and 1 Ag at 2.58 Å (of which 1 Ag is now 3.96 Å away and 1 Mg is now 3.66 Å away), and lies 0.8 Å off the site, and one Ag atom has moved 0.9 Å away from the defect's site.", "Formation energy, not settled: 1.66 eV with the Fermi level in mid-gap (1.08 eV at the valence-band top and 2.21 eV at the conduction-band bottom), under the conditions of growth that favour the defect most, with chemical potentials, counted from the elements at 0 K, of −4.60 eV for F and −0.54 eV for Se, in equilibrium with elemental Ag, solid MgSe from the Materials Project, solid AgInSe₂ from the Materials Project, solid MgF₂ from the Materials Project and solid MgIn₂Se₄ from the Materials Project. These energies put the crystal 36 meV per atom above its competing phases of other formulas, so it is taken as level with them, which narrows the chemical potentials' range or fixes them.", "At a charge of −1 at least one starting structure didn't settle, or rearranged the whole cell, and is left out. At a charge of −1 the extra electrons spread widely from each of the search's usual starting structures that settled in PBEsol, whose conduction band lies too low. So four distorted starting structures were relaxed again at a k-point where that band lies 0.41 eV higher. The lowest structure that kept those electrons localised is the best at that charge back at the usual k-point, but its distortion reaches too far for this cell. A DX centre isn't ruled out.", "These further numbers aren't settled. A state at a charge of −1 isn't counted, since the whole cell rearranged. If it is counted, then by r²SCAN+rVV10's own states, at +1 and −1, the uncounted state at a charge of −1 misses being stable by 0.48 eV."], "on_the_method": {"known_error": "Twenty donors' levels were 0.15 eV from measured ones on average, but the seven deeper than 0.1 eV were 0.4 off and the worst 1.4; formation energies were 0.5 eV off for Schottky and Frenkel pairs, nearly all in halides, and a like calculation of neutral oxygen vacancies was 0.8 eV off."}}, "run_times": {"this_property": ["Our DFT code, r²SCAN single point, 2 runs (8 atoms): 10 s (48 k-points) and 22 s (200 k-points) on 4 vCPUs (AMD EPYC).", "Our DFT code, r²SCAN single point with band energies (8 atoms, 120 k-points, bands at 146 k-points): 12 s on 16 vCPUs (AMD EPYC).", "Our DFT code, r²SCAN single point with band energies (8 atoms, 120 k-points, bands at 21 k-points): 20 s on 4 vCPUs (AMD EPYC).", "Our DFT code, HSE06 single point with band energies (8 atoms, 80 k-points, bands at 1 k-point): 86 s on 16 vCPUs (AMD EPYC).", "Our DFT code, r²SCAN single point with band energies (8 atoms, 108 k-points, bands at 4 k-points): 17 s on 4 vCPUs (AMD EPYC).", "Our DFT code, r²SCAN DFPT Γ-point phonons, permittivity and Born charges with their ground state (8 atoms, 200 k-points, further k-points of its own for the field's response): 2.0 min on 16 vCPUs (AMD EPYC).", "pydefect, finite-size charge corrections, 15 runs: 2 to 3 s each on 4 vCPUs (AMD EPYC), summing to 34 s.", "Its runs, timed or not, include those on the perfect crystal, and any on an element, but not those behind its hull of competing phases."]}}